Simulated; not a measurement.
{"formula": "V6Rh5Ir", "space_group": "C2/m", "property": "relaxed structure and formation energy", "method": {"name": "r²SCAN", "program": "dft", "known_error": "On magnetic metals in our tests, it missed measured formation enthalpies by 0.08 eV per atom and volumes by 2% on average. Its competing phases and elements may have used any of our builds. Put on one zero, their energies agreed within 0.13 meV per atom in nine of ten, but about one magnetic run in fifty ended in another state."}, "notes": ["A learned potential took the relaxation's first steps, and DFT finished it. No distortion of lower symmetry was looked for, except any that an order of spins or orbitals brings, so the crystal may be unstable against one.", "The values with spin–orbit coupling rest on a further run, with no atom moved and the spins started along c. All the others leave it out.", "The hull is built from a list of measured and predicted phases of these elements, in the same method. Most of those were relaxed by a learned potential and then loosely by DFT, which in a few left the potential's cell as it was.", "In our tests the cohesive energies of 22 transition metals missed by 0.4 eV per atom on average, and a compound carries its elements' errors in proportion.", "The states at the Fermi level are averaged over about 0.1 eV.", "A label such as V1 counts that element's sites, in the structure's order.", "The formation energy is relative to bcc V, fcc Rh and fcc Ir.", "Our list of phases has no other structure of this formula, so none was compared.", "r²SCAN can give a metal moments that are too large, or that the real one lacks, and can choose the wrong order."], "caution": "Some of these results are doubtful; see the notes after them.", "structure": {"cell": {"a": 13.508, "b": 3.979, "c": 7.103, "beta": 121.43}, "sites": [["V", "4i", 0.1505, 0, 0.9013], ["V", "4i", 0.1792, 0, 0.4304], ["V", "4i", 0.4726, 0, 0.7218], ["Rh", "2a", 0, 0, 0], ["Rh", "4i", 0.3329, 0, 0.3015], ["Rh", "4i", 0.3338, 0, 0.8654], ["Ir", "2c", 0, 0, 0.5]], "relaxed_in": "r²SCAN", "before_relaxation": {"source": "a calculated one from the Alexandria database", "space_group": "Immm", "cell": {"a": 3.876, "b": 7.296, "c": 11.689}, "sites": [["V", "4g", 0, 0.2506, 0], ["V", "8l", 0, 0.2497, 0.3339], ["Rh", "2b", 0, 0.5, 0.5], ["Rh", "4i", 0, 0, 0.1663], ["Rh", "4j", 0.5, 0, 0.3322], ["Ir", "2c", 0.5, 0.5, 0]]}}, "values": {"formation_energy_eV_per_atom": -0.45, "energy_above_hull_meV_per_atom": 26, "cohesive_energy_eV_per_atom": 5.65, "band_gap_eV": 0.0, "states_at_fermi_level_per_eV_per_atom": 0.51, "unenhanced_sommerfeld_coefficient_mJ_per_K2_per_mol_of_atoms": 1.21, "density_g_per_cm3": 10.32, "volume_Å3_per_atom": 13.57, "magnetic_order": "ferrimagnetic", "kind_of_order_is_decided_in_this_method": false, "net_moment_μB_per_formula_unit": 1.63, "formation_energy_with_spin_orbit_eV_per_atom": -0.45, "band_gap_with_spin_orbit_eV": 0.0, "states_at_fermi_level_with_spin_orbit_per_eV_per_atom": 0.52, "dimensions_of_bonding": 3, "is_polar": false, "nearest_neighbours_Å": {"V–Rh": 2.47, "V–Ir": 2.49, "V–V": 2.57}, "neighbours": {"V1": "7 Rh (1 at 2.47, 4 at 2.53 and 2 at 2.62 Å), 1 Ir at 2.49 Å and 4 V (2 at 2.86 and 2 at 3.04 Å) [distorted cuboctahedron]", "V2": "4 V (2 at 2.57 and 2 at 2.65 Å), 7 Rh at 2.67 to 2.83 Å and 1 Ir at 2.71 Å [cuboctahedron]", "V3": "6 Rh at 2.56 to 2.73 Å, 4 V (2 at 2.65 and 2 at 2.86 Å) and 2 Ir at 2.68 Å [cuboctahedron]", "Rh1": "8 V (2 at 2.47, 4 at 2.69 and 2 at 2.74 Å) and 4 Rh at 2.77 Å [cuboctahedron]", "Rh2": "8 V at 2.53 to 2.82 Å, 3 Rh (2 at 2.77 and 1 at 3.10 Å) and 2 Ir at 2.78 Å", "Rh3": "8 V at 2.53 to 2.83 Å and 5 Rh (4 at 2.77 and 1 at 3.10 Å)", "Ir": "8 V (2 at 2.49, 4 at 2.68 and 2 at 2.71 Å) and 4 Rh at 2.78 Å [cuboctahedron]"}, "shortest_distances_of_other_pairs_Å": {"Ir–Ir": 3.98}, "lowest_mixture_of_other_formulas": [{"formula": "V3Ir", "space_group": "Pm-3n", "share_of_atoms": 0.333, "formation_energy_eV_per_atom": -0.563, "structure_is_from": "the Materials Project"}, {"formula": "VRh3", "space_group": "P6_3/mmc", "share_of_atoms": 0.333, "formation_energy_eV_per_atom": -0.424, "structure_is_from": "the Materials Project"}, {"formula": "VRh", "space_group": "Cmmm", "share_of_atoms": 0.333, "formation_energy_eV_per_atom": -0.442, "structure_is_from": "the Materials Project"}], "energy_above_that_mixture_meV_per_atom": 26}, "notes_on_the_results": {"notes": ["The crystal's relaxation began in space group Immm with 12 atoms in the primitive cell, and didn't keep that symmetry.", "The VRh₃ in the mixture lies 9 meV per atom below a measured form, which is in space group Pm-3m (COD 1523066).", "The magnetic order is undecided, since the lowest states are too close to rank with confidence.", "Against the structure on which the magnetic orders were first compared, the lowest one's relaxation strains the crystal by up to 2.7% and shifts atoms by up to 0.32 Å."]}, "run_times": {"relaxation_and_ground_state": ["The learned potential PET-OMat, first guess at the structure, which DFT may not use (12 atoms): 8 s on 4 vCPUs (Intel Xeon).", "r²SCAN single point, 2 runs (12 atoms, spin-polarised): 4.6 min (72 k-points) and 5.2 min (189 k-points, light settings) on 4 vCPUs (AMD EPYC).", "r²SCAN single point, 2 runs (spin-polarised, light settings): 46 s (12 atoms, 189 k-points) and 4.2 min (24 atoms, 144 k-points) on 16 vCPUs (AMD EPYC).", "r²SCAN relaxation, 6 runs (spin-polarised): from 22 s (12 atoms, 288 k-points, 5 steps) to 87 s (24 atoms, 135 k-points, 5 steps) on 16 vCPUs (AMD EPYC), summing to 5.4 min.", "r²SCAN single point, 7 runs (12 atoms, 189 k-points, light settings): from 10 s to 68 s (spin-polarised) on 4 vCPUs (AMD EPYC), summing to 3.6 min.", "r²SCAN single point, 25 runs (spin-polarised): from 8 s (12 atoms, 288 k-points, light settings) to 87 s (24 atoms, 320 k-points) on 16 vCPUs (AMD EPYC), summing to 13 min.", "r²SCAN single point with band energies (12 atoms, 640 k-points, bands at 372 k-points, spin-polarised): 65 s on 16 vCPUs (AMD EPYC).", "r²SCAN single point with density of states (12 atoms, 135 k-points, 1,080-point k-mesh for the density of states, spin-polarised): 32 s on 16 vCPUs (AMD EPYC).", "r²SCAN+SOC single point with density of states (12 atoms, 135 k-points, 1,080-point k-mesh for the density of states): 90 s on 16 vCPUs (AMD EPYC).", "Together these used 7.8 vCPU-hours."]}}